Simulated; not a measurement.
{"formula": "Ba2AgAu4In3", "space_group": "P-4m2", "property": "optical response and colour of a metal", "method": {"name": "r²SCAN", "program": "dft", "known_error": "In our tests on 21 metals, its reflectance near 633 nm missed the measured one by 4 percentage points in the median, but by 19 to 28 in copper, TiN and AuAl₂, and in an earlier test by 38 in VN."}, "notes": ["The spectrum is that of independent particles, without local fields or spin–orbit coupling. The free electrons' damping isn't calculated, but taken as 0.1 eV. The transitions between bands are smeared by 0.1 eV, and their lifetimes, which would smooth peaks and dips, are left out.", "A reflectance is a flat surface's at normal incidence, and the colour is that of its mirror reflection in daylight. They and ε are means over polarisations. The film is free-standing and has that mean ε, and the sunlight is AM1.5G. The sphere is far smaller than the wavelength, and a value for a range is a mean over photon energy.", "r²SCAN puts the filled d bands of Au too high, so any transitions from them begin too low, in a true metal by some tenths of an eV.", "The lowest plasmon is taken as the first energy at which ε₁ rises through zero with an ε₂ under 2, or under 5 if that zero is sharp. The strongest peak of energy loss can lie far higher."], "structure": {"cell": {"a": 4.849, "c": 11.089}, "sites": [["Ba", "2g", 0, 0.5, 0.25], ["Ag", "1a", 0, 0, 0], ["Au", "1c", 0.5, 0.5, 0.5], ["Au", "1d", 0, 0, 0.5], ["Au", "2g", 0, 0.5, 0.8695], ["In", "1b", 0.5, 0.5, 0], ["In", "2g", 0, 0.5, 0.6207]], "relaxed_in": "r²SCAN", "starting_structure": "a calculated one from the Alexandria database"}, "values": {"unscreened_plasma_energy_of_free_electrons_eV": 4.45, "least_unscreened_plasma_energy_over_polarisations_eV": 3.69, "polarisation_of_plasmon_and_onset": "across c", "lowest_plasmon_eV": 7.87, "interband_onset_eV": null, "reflectance_percent": {"450 nm": 61, "550 nm": 66, "633 nm": 65, "650 nm": 66}, "permittivity_at_633_nm": {"ε1": -9.6, "ε2": 15}, "interband_ε2": {"0.5 eV": 57, "0.75 eV": 38, "1 eV": 33, "1.25 eV": 27, "1.5 eV": 23, "2 eV": 14, "3 eV": 4.5, "5 eV": 5.9}, "plasmonic_quality_−ε1/ε2_at_633_nm": 0.66, "colour_CIELAB": {"L*": 85, "a*": -1, "b*": 4, "C*": 4}, "sunlight_absorbed_by_an_opaque_piece_percent": 33, "daylight_through_a_10_nm_film_percent": 33, "width_of_hyperbolic_range_eV": 0.0, "absorption_of_a_small_sphere_in_water_um2_per_um3": {"400 to 700 nm": 30, "700 to 1350 nm": 5.0}, "mean_interband_ε2_from_800_to_2500_nm": 34}, "ground_state": {"method": "r²SCAN", "program": "dft", "energy_above_hull_meV_per_atom": 35, "magnetic_order": "none"}, "notes_on_the_results": {"notes": ["The free electrons' plasma energy is 4.45 eV (4.8 across c and 3.7 along c). The plasmon is given for light polarised across c, where the crystal conducts best. That polarisation's ε₁ first rises through zero at 4.25 eV, but with an ε₂ of 4.6 that is too damped to count as a plasmon. With such a loss a zero counts only if its width is under a fifth of its energy, and this one's width is 2.09 eV. The lowest zero that is sharp, or has little loss, is the plasmon at 7.87 eV. By axis, the lowest plasmons are: 7.87 eV (a zero at 4.25 eV is too damped) across c and none under 8 eV (a zero at 3.34 eV is too damped) along c.", "Up to 8 eV, the mean ε₂ of the transitions between bands has a local peak of 6.3 at 4.7 eV. For light polarised across c, the ε₂ of the transitions between bands is already over 1 at 0.3 eV, the lowest energy that is looked at, so no onset is given. A clear window, in which it stays under 1 just above the plasmon, is looked for only where the plasmon lies under 5 eV.", "Between 0.5 and 5 eV, a small sphere of it in water absorbs with its most prominent peak at 3.25 eV, where its cross-section for each volume is 77 μm² per μm³ and ε is −3.2 + 4.0i for the polarisation that absorbs most. The sphere's plasmon needs ε₁ near −3.5 and a small ε₂.", "From 3.34 eV to 4.25 eV, ε₁ is negative for one polarisation and positive for another, and that is the widest of several such stretches. But to count as hyperbolic it has to be larger in size than ε₂ in both, and no such range is 0.05 eV wide. Within that stretch it comes nearest at 3.50 eV, where ε is −1.2 + 4.0i across c and 1.1 + 3.9i along c."]}, "run_times": {"this_property": ["r²SCAN single point with independent-particle optics (10 atoms, 256 k-points, 128-point k-mesh for the optics, 163 bands, k·p interpolation between the k-points): 86 s on 4 vCPUs (AMD EPYC)."]}}